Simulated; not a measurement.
{"formula": "Y8RhPd2", "space_group": "C2/m", "property": "magnetic ordering temperature, exchange couplings and magnons", "method": {"name": "r²SCAN linear response, with a classical Monte Carlo", "program": "The DFT code and UppASD 6.0.2"}, "notes": ["The spins are turned slightly, with all the electrons free to relax, and the energy is mapped on E = −Σ J e·e over pairs of unit vectors, so a positive J favours parallel spins.", "The response is on a k-mesh of 384 points, with 122 empty bands and a smearing of 0.1 eV.", "The model leaves out anisotropy, which can hold a collinear order against a small gain.", "The Curie–Weiss temperature is much rougher than an ordering temperature, and can have the wrong sign where couplings compete.", "A coupling's neighbours are the number of such pairs that an atom of its first site has, on average.", "An element's sites are numbered as they come in the structure."], "caution": "Some of these results are doubtful; see the notes after them.", "structure": {"cell": {"a": 17.342, "b": 5.129, "c": 6.74, "beta": 105.8}, "sites": [["Y", "4i", 0.0897, 0, 0.4395], ["Y", "4i", 0.165, 0, 0.9741], ["Y", "4i", 0.2976, 0, 0.681], ["Y", "4i", 0.4663, 0, 0.2088], ["Rh", "2a", 0, 0, 0], ["Pd", "4i", 0.3115, 0, 0.2782]], "relaxed_in": "r²SCAN", "starting_structure": "a calculated one from the Alexandria database"}, "values": {"curie_temperature_K": null, "mean_field_temperature_K": null, "curie_weiss_temperature_K": 35, "model_keeps_the_order": false, "magnon_bandwidth_meV": null, "mean_spins_with_what_they_induce_μB": {"Y1": 0.23}, "chief_couplings": [{"pair": "Y1–Y1", "distance_Å": 3.42, "neighbours": 1, "J_meV": 7.37}, {"pair": "Y1–Y1", "distance_Å": 5.13, "neighbours": 2, "J_meV": 0.23}, {"pair": "Y1–Y1", "distance_Å": 5.89, "neighbours": 1, "J_meV": -0.4}, {"pair": "Y1–Y1", "distance_Å": 5.97, "neighbours": 2, "J_meV": 0.5}, {"pair": "Y1–Y1", "distance_Å": 6.17, "neighbours": 2, "J_meV": 0.68}, {"pair": "Y1–Y1", "distance_Å": 6.74, "neighbours": 2, "J_meV": -0.21}]}, "ground_state": {"method": "r²SCAN", "program": "dft", "energy_above_hull_meV_per_atom": 59, "magnetic_order": "ferromagnetic"}, "notes_on_the_results": {"notes": ["No d or f shell in it has a moment of over 0.25 μB, so the model takes the atoms with the largest moments for its spins. Such moments needn't act as rigid spins, so its temperatures may be far off.", "In this calculation it is a metal.", "All of one atom's couplings add up to: Y1 +9.13 meV. The model fades them out between 7 and 14 Å, and each sum is of the faded ones, though the chief couplings are given whole.", "Cooled in UppASD, the model ends in another collinear order, 1.6 meV per spin below this order. That gain is 26.0% of the cooled state's energy. In that state the Y1–Y1 pairs at 5.89 Å that are parallel in this order have a mean cosine of −1.00, and the Y1–Y1 pairs at 6.74 Å that are parallel in this order have a mean cosine of −1.00.", "In a classical Monte Carlo (UppASD) the cooled state orders at 25 K, against 48 K in mean field. Since that state isn't the collinear order that was calculated, neither of its temperatures is given as a value. Couplings from small turns may not hold so far from the calculated order, so they suggest only that turning some spins would lower it. Moments this small change their size as they turn, which the model leaves out, so the temperatures may be wrong by a factor of two or more.", "The remaining notes are on the crystal's structure and ground state.", "DFT often gives a metal weak moments that the real one lacks, so this one's may not be real."]}, "run_times": {"this_property": ["r²SCAN single point (11 atoms, 64 k-points, spin-polarised, light settings): 33 s on 4 vCPUs (Intel Xeon).", "r²SCAN single point with exchange couplings (11 atoms, 384 k-points, spin-polarised): 30 min on 16 vCPUs (AMD EPYC).", "UppASD, classical Heisenberg Monte Carlo temperature scan with the model's ground state (2 spins and 74 couplings per cell, supercells of some thousands of spins): 28 s on 16 vCPUs (Intel Xeon).", "Together these used 8.2 vCPU-hours."]}}